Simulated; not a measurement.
{"formula": "Fe2AlGe", "space_group": "P4/mmm", "property": "Bader charges", "method": {"name": "r²SCAN, with Bader's analysis of the density", "program": "our DFT code", "known_error": "In our tests on over 100 crystals, our DFT code's and VASP's mean charges of an element differed by 0.01 e in the median, and by about 0.3 e at most, in perchlorates, where our DFT code's match a calculation with all the electrons."}, "notes": ["A Bader charge is not an oxidation state: in a salt it's usually smaller, and in an alloy it also counts how the atoms share the space.", "Our own script averages the atoms' charges, and gives any maximum of the density on a bond between two like atoms of a non-metal or metalloid to those atoms.", "Electrons between the atoms, as in an electride, count as an atom's unless the density has a maximum there.", "The remaining notes are on the crystal's structure and ground state.", "r²SCAN puts the magnetic metals Cr, Fe and Co too low in energy beside many of their compounds, so one that has been made can seem unstable, most of all where that element is among its competing phases.", "r²SCAN can give a metal moments that are too large, or that the real one lacks, and can choose the wrong order."], "caution": "The crystal's structure or ground state is in some doubt; see the notes after the results.", "structure": {"cell": {"a": 4.04, "c": 3.002}, "sites": [["Fe", "2e", 0, 0.5, 0.5], ["Al", "1a", 0, 0, 0], ["Ge", "1c", 0.5, 0.5, 0]], "relaxed_in": "r²SCAN", "starting_structure": "a calculated one from the Alexandria database"}, "values": {"mean_charges_e": {"Fe": -0.7, "Al": 1.84, "Ge": -0.45}, "mean_basin_volumes_Å3": {"Fe": 14.1, "Al": 5.8, "Ge": 14.9}}, "ground_state": {"method": "r²SCAN", "program": "our DFT code", "energy_above_hull_meV_per_atom": 175, "magnetic_order": "antiferromagnetic", "kind_of_order_is_decided_in_this_method": false}, "notes_on_the_results": {"notes": ["The remaining notes are on the crystal's structure and ground state.", "The magnetic order is undecided, since a last start reached a state below the one that is given, and no other orders were tried there.", "Relaxed from the opposed order's symmetrised structure and larger moments, the crystal reaches a state with parallel spins that lies 33 meV per Fe below the state that is given."]}, "run_times": {"this_property": ["Our DFT code, r²SCAN single point with Bader charges (4 atoms, 4,608 k-points, spin-polarised): 33 s on 16 vCPUs (AMD EPYC)."]}}